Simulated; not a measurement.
{"material": "ScGa on Ge(110)", "family": "metallic compounds on silicon and germanium", "design": {"semiconductor": "Ge", "face": "(110)", "contact": "ScGa"}, "name": "ScGa on Ge(110)", "semiconductor": "Ge", "semiconductor_face": "(110)", "contact": "ScGa", "contact_structure": "relaxed from COD 2310243", "contact_space_group": "Cmcm", "spin": "none, so any magnetic order is left out", "terminating_element": null, "segregated_element": null, "method": "Periodic cells of alternating semiconductor and contact, each with two interfaces and its own orientation of the contact, which takes the strain. The learned potential PET-MAD chose each cell's endings and arrangement. Our DFT code then relaxed all but the semiconductor's middle in r²SCAN (PAW, 480 eV). A barrier joins r²SCAN's Fermi level to the bulk's HSE06 band edges through the electrostatic potential in that middle, with spin–orbit coupling in the valence edge. It and the interface energy are means of the cell's two interfaces. The interface energy is against the bulk semiconductor and the strained contact, whose strain energy is the learned potential's, at the chemical potentials given, which are in the middle of any range that is left free, and against the pure element for any added atoms. That with no reservoir has each cell at the potentials that favour it least, of those that the two crystals allow. A relaxation has settled once its forces are under 0.12 eV/Å and the next step promises under 0.03 eV, or once they are under 0.35 eV/Å and two steps have gained under 0.03 eV.", "check_against_measurements": {"summary": "This method failed its comparison with measurements on such contacts. Against published barriers of 12 compound contacts on Si and Ge, half of them sputtered nitrides and most with one reading, it was 0.30 eV off (root mean square). The difference between two contacts was 0.36 eV off, which is worse than the 0.26 eV of predicting none, and had the right sign in only 7 of 18 pairs that differ by 0.2 eV or more. Three of the nitrides, including the worst miss, had an amorphous layer at the interface, which the calculation lacks, but it fails without them too. SiGe and interface energies are unchecked. So these values are this method's, and aren't known to be a real contact's.", "properties": {}}, "known_limit": "In the comparison with measurements, six of the seven contacts on Ge whose electron barriers were calculated under 0.35 eV measure 0.49 to 0.60 eV. So a low calculated electron barrier on Ge, or a high one for holes, is probably not a real contact's.", "notes": ["every interface is clean and at 0 K; the search lets the outer 3 to 4 Å of each crystal mix, which for a reactive metal can take up most or all of the contact, as that may be only 11 Å thick", "the search is short and can miss the lowest arrangement, and the barriers have no image lowering or band bending", "the k-mesh is shifted to leave out the zone's centre, so states at a band's very edge aren't sampled; a negative barrier means that the Fermi level lies in the band, and its size is rough", "VASP supplied the band edges' small steps from the k-mesh to the true extrema, and the spin–orbit shift"], "caution": "Some of these results are doubtful; see the notes after them.", "electron_barrier_eV": 0.37, "hole_barrier_eV": 0.29, "hse06_band_gap_eV": 0.65, "interface_energy_J_per_m2": -0.37, "interface_energy_with_no_reservoir_J_per_m2": 0.48, "values_are": "means over the cells", "cells_without_a_result": 0, "barrier_standard_error_eV": 0.07, "barrier_standard_error_is": "from the 0.14 eV by which such a contact's cells usually scatter", "chemical_potentials_against_the_elements_eV": {"Ge": 0.0, "Sc": -0.7, "Ga": -0.7}, "cells": [{"contact_face": "(110)", "contact_strains_percent": [3.8, 3.7], "area_angstrom2": 45.6, "formula": "Ga12Ge52Sc20", "electron_barrier_eV": 0.45, "hole_barrier_eV": 0.2, "interface_energy_J_per_m2": -0.52, "k_mesh": [4, 4, 1], "largest_force_eV_per_angstrom": 0.062, "relaxation_settled": true, "thickest_mixed_layer_angstrom": 1.6, "contact_atoms": 32, "contact_atoms_over_3.6_angstrom_from_the_semiconductors": 20, "structure_from_the_learned_potential": {"lattice_angstrom": [[4.013, 5.676, 0.0], [-4.013, 5.676, 0.0], [-0.016, -2.578, 40.656]], "species": ["Ga", "Ga", "Ga", "Ga", "Sc", "Sc", "Sc", "Sc", "Ge", "Ge", "Ge", "Ge", "Sc", "Sc", "Ge", "Ge", "Ge", "Ge", "Ge", "Ge", "Ge", "Ge", "Ge", "Ge", "Ge", "Ge", "Ge", "Ge", "Ge", "Ge", "Ge", "Ge", "Ge", "Ge", "Ge", "Ge", "Ge", "Ge", "Ge", "Ge", "Ge", "Ge", "Ge", "Ge", "Ge", "Ge", "Ge", "Ge", "Ge", "Ge", "Ge", "Ge", "Ge", "Ge", "Ge", "Ge", "Ge", "Ge", "Sc", "Sc", "Ge", "Ge", "Ge", "Ge", "Sc", "Sc", "Sc", "Sc", "Ga", "Ga", "Ga", "Ga", "Sc", "Sc", "Sc", "Sc", "Ga", "Ga", "Ga", "Ga", "Sc", "Sc", "Sc", "Sc"], "cartesian_positions_angstrom": [[0.004, 7.098, -16.98], [0.004, 1.422, -16.98], [-2.002, 5.56, -16.365], [2.011, 5.56, -16.365], [2.011, 8.458, -15.395], [-2.002, 8.458, -15.395], [0.003, 11.326, -14.296], [0.003, 5.651, -14.296], [0.0, 8.644, -13.407], [0.001, 2.968, -13.407], [-2.004, 7.009, -12.804], [2.01, 7.009, -12.804], [2.006, 4.155, -11.724], [-2.007, 4.156, -11.724], [-2.007, 7.137, -10.198], [2.007, 7.137, -10.197], [-0.001, 5.58, -10.181], [-0.0, 11.256, -10.181], [2.01, 8.516, -8.051], [-2.002, 8.516, -8.051], [0.005, 4.289, -8.054], [0.005, 9.966, -8.055], [-2.007, 7.095, -6.02], [2.007, 7.095, -6.02], [-4.013, 5.676, -6.02], [0.0, 5.676, -6.02], [0.0, 9.932, -4.013], [0.0, 4.257, -4.013], [-2.007, 8.514, -4.013], [-2.007, 2.838, -4.013], [-2.007, 7.095, -2.007], [2.007, 7.095, -2.007], [-4.013, 5.676, -2.007], [0.0, 5.676, -2.007], [0.0, 9.932, 0.0], [0.0, 4.257, 0.0], [-2.007, 8.514, 0.0], [-2.007, 2.838, 0.0], [-2.007, 7.095, 2.007], [2.007, 7.095, 2.007], [-4.013, 5.676, 2.007], [0.0, 5.676, 2.007], [0.0, 9.932, 4.013], [0.0, 4.257, 4.013], [-2.007, 8.514, 4.013], [-2.007, 2.838, 4.013], [-2.007, 7.095, 6.02], [2.007, 7.095, 6.02], [-4.013, 5.676, 6.02], [0.0, 5.676, 6.02], [-0.002, 9.928, 8.05], [0.0, 4.252, 8.05], [2.006, 8.481, 8.054], [2.006, 2.803, 8.055], [2.003, 7.181, 10.172], [4.009, 5.635, 10.19], [-2.009, 7.181, 10.173], [-0.004, 5.634, 10.19], [-0.007, 2.934, 11.72], [-0.007, 8.608, 11.722], [-0.006, 0.069, 12.792], [-0.006, 5.746, 12.794], [-2.015, 4.115, 13.406], [1.998, 4.115, 13.406], [-2.014, 7.108, 14.287], [2.0, 7.108, 14.287], [-0.009, 9.983, 15.391], [-0.009, 4.307, 15.391], [-0.008, 7.206, 16.355], [-0.008, 1.529, 16.355], [-2.015, 5.666, 16.97], [1.998, 5.666, 16.97], [-2.015, 2.869, 17.968], [1.999, 2.869, 17.968], [-0.009, 5.82, 19.028], [-0.009, 0.144, 19.028], [-0.01, 3.027, 20.026], [-0.01, 8.702, 20.026], [-2.017, 7.159, 20.621], [1.997, 7.159, 20.621], [-2.017, 4.368, 21.622], [1.997, 4.368, 21.622], [-0.01, 7.318, 22.682], [-0.01, 1.642, 22.682]]}, "structure_relaxed_in_r2scan": {"lattice_angstrom": [[4.013, 5.676, 0.0], [-4.013, 5.676, 0.0], [-0.01, -2.591, 40.653]], "species": ["Ga", "Ga", "Ga", "Ga", "Sc", "Sc", "Sc", "Sc", "Ge", "Ge", "Ge", "Ge", "Sc", "Sc", "Ge", "Ge", "Ge", "Ge", "Ge", "Ge", "Ge", "Ge", "Ge", "Ge", "Ge", "Ge", "Ge", "Ge", "Ge", "Ge", "Ge", "Ge", "Ge", "Ge", "Ge", "Ge", "Ge", "Ge", "Ge", "Ge", "Ge", "Ge", "Ge", "Ge", "Ge", "Ge", "Ge", "Ge", "Ge", "Ge", "Ge", "Ge", "Ge", "Ge", "Ge", "Ge", "Ge", "Ge", "Sc", "Sc", "Ge", "Ge", "Ge", "Ge", "Sc", "Sc", "Sc", "Sc", "Ga", "Ga", "Ga", "Ga", "Sc", "Sc", "Sc", "Sc", "Ga", "Ga", "Ga", "Ga", "Sc", "Sc", "Sc", "Sc"], "cartesian_positions_angstrom": [[0.003, 7.119, -16.998], [0.003, 1.443, -16.998], [-2.004, 5.622, -16.334], [2.01, 5.622, -16.334], [2.009, 8.497, -15.328], [-2.004, 8.497, -15.328], [0.003, 11.4, -14.298], [0.003, 5.724, -14.298], [0.002, 8.721, -13.382], [0.002, 3.045, -13.382], [-2.004, 7.07, -12.774], [2.01, 7.07, -12.774], [2.009, 4.247, -11.743], [-2.005, 4.248, -11.743], [-2.005, 7.097, -10.175], [2.008, 7.096, -10.175], [0.002, 5.55, -10.144], [0.002, 11.226, -10.145], [2.008, 8.51, -8.045], [-2.004, 8.511, -8.045], [0.002, 4.279, -8.036], [0.002, 9.955, -8.036], [-2.007, 7.095, -6.02], [2.007, 7.095, -6.02], [-4.013, 5.676, -6.02], [0.0, 5.676, -6.02], [0.0, 9.932, -4.013], [0.0, 4.257, -4.013], [-2.007, 8.514, -4.013], [-2.007, 2.838, -4.013], [-2.007, 7.095, -2.007], [2.007, 7.095, -2.007], [-4.013, 5.676, -2.007], [0.0, 5.676, -2.007], [0.0, 9.932, 0.0], [0.0, 4.257, 0.0], [-2.007, 8.514, 0.0], [-2.007, 2.838, 0.0], [-2.007, 7.095, 2.007], [2.007, 7.095, 2.007], [-4.013, 5.676, 2.007], [0.0, 5.676, 2.007], [0.0, 9.932, 4.013], [0.0, 4.257, 4.013], [-2.007, 8.514, 4.013], [-2.007, 2.838, 4.013], [-2.007, 7.095, 6.02], [2.007, 7.095, 6.02], [-4.013, 5.676, 6.02], [0.0, 5.676, 6.02], [-0.003, 9.937, 8.045], [-0.002, 4.261, 8.045], [2.005, 8.492, 8.034], [2.005, 2.816, 8.034], [2.004, 7.221, 10.14], [4.011, 5.675, 10.173], [-2.01, 7.221, 10.141], [-0.003, 5.675, 10.173], [-0.004, 2.841, 11.743], [-0.004, 8.516, 11.743], [-0.005, 0.018, 12.768], [-0.005, 5.694, 12.768], [-2.012, 4.044, 13.379], [2.002, 4.044, 13.379], [-2.013, 7.04, 14.294], [2.001, 7.04, 14.294], [-0.006, 9.946, 15.324], [-0.006, 4.27, 15.324], [-0.006, 7.144, 16.329], [-0.006, 1.469, 16.329], [-2.013, 5.648, 16.994], [2.0, 5.648, 16.994], [-2.014, 2.82, 17.978], [2.0, 2.82, 17.978], [-0.007, 5.818, 19.012], [-0.007, 0.142, 19.012], [-0.007, 2.999, 19.998], [-0.007, 8.674, 19.998], [-2.014, 7.182, 20.651], [2.0, 7.182, 20.652], [-2.014, 4.364, 21.639], [1.999, 4.364, 21.639], [-0.007, 7.358, 22.671], [-0.007, 1.682, 22.671]]}}, {"contact_face": "(010)", "contact_strains_percent": [-0.9, -2.2], "area_angstrom2": 91.1, "formula": "Ga24Ge104Sc36", "electron_barrier_eV": 0.33, "hole_barrier_eV": 0.32, "interface_energy_J_per_m2": -0.32, "depth_of_the_deepest_atom_whose_bonding_differs_from_the_bulks_angstrom": 4.0, "k_mesh": [4, 2, 1], "largest_force_eV_per_angstrom": 0.084, "relaxation_settled": true, "thickest_mixed_layer_angstrom": 3.4, "contact_atoms": 60, "contact_atoms_over_3.6_angstrom_from_the_semiconductors": 27, "structure_from_the_learned_potential": {"lattice_angstrom": [[8.027, 0.0, 0.0], [0.0, 11.351, 0.0], [-1.754, -2.394, 38.373]], "species": ["Ga", "Ga", "Ga", "Ga", "Ga", "Ga", "Sc", "Sc", "Sc", "Sc", "Sc", "Sc", "Ge", "Ge", "Ge", "Sc", "Sc", "Sc", "Ge", "Ge", "Ge", "Ge", "Sc", "Ge", "Sc", "Sc", "Ge", "Sc", "Ge", "Ge", "Ge", "Ge", "Ge", "Ge", "Ge", "Ge", "Ge", "Ge", "Ge", "Ge", "Ge", "Ge", "Ge", "Ge", "Ge", "Ge", "Ge", "Ge", "Ge", "Ge", "Ge", "Ge", "Ge", "Ge", "Ge", "Ge", "Ge", "Ge", "Ge", "Ge", "Ge", "Ge", "Ge", "Ge", "Ge", "Ge", "Ge", "Ge", "Ge", "Ge", "Ge", "Ge", "Ge", "Ge", "Ge", "Ge", "Ge", "Ge", "Ge", "Ge", "Ge", "Ge", "Ge", "Ge", "Ge", "Ge", "Ge", "Ge", "Ge", "Ge", "Ge", "Ge", "Ge", "Ge", "Ge", "Ge", "Ge", "Ge", "Ge", "Ge", "Ge", "Ge", "Ge", "Ge", "Ge", "Ge", "Ge", "Ge", "Ge", "Ge", "Ge", "Ge", "Ge", "Ge", "Ge", "Sc", "Sc", "Sc", "Sc", "Sc", "Ge", "Ge", "Ge", "Ge", "Ge", "Ge", "Ge", "Ge", "Sc", "Sc", "Sc", "Sc", "Sc", "Sc", "Ga", "Ga", "Ga", "Ga", "Ga", "Ga", "Ga", "Ga", "Ga", "Ga", "Ga", "Ga", "Sc", "Sc", "Sc", "Sc", "Sc", "Sc", "Sc", "Sc", "Sc", "Sc", "Sc", "Sc", "Ga", "Ga", "Ga", "Ga", "Ga", "Ga"], "cartesian_positions_angstrom": [[5.752, 11.187, -16.219], [1.715, 3.614, -15.886], [1.753, 11.166, -16.001], [5.767, 3.607, -15.922], [5.758, 7.445, -15.819], [1.746, 7.439, -15.76], [3.799, 1.723, -15.526], [3.806, 5.549, -15.299], [-0.295, 5.482, -15.227], [-0.325, 9.366, -15.21], [3.796, 9.422, -15.092], [-0.319, 1.637, -15.347], [5.556, 0.524, -13.863], [2.982, 3.46, -13.576], [1.597, 10.525, -13.476], [5.694, 3.434, -12.966], [1.61, 7.455, -12.919], [5.89, 7.236, -12.979], [3.709, 5.609, -12.533], [0.519, 3.141, -13.237], [-0.256, 5.325, -12.414], [5.258, 9.846, -12.431], [3.252, 1.044, -12.312], [7.718, 9.236, -12.186], [7.628, 0.703, -12.1], [1.954, 4.11, -10.985], [5.47, 1.898, -10.542], [1.639, 10.065, -10.435], [4.304, 11.013, -10.288], [1.71, 1.501, -10.094], [6.111, 7.344, -10.194], [2.199, 7.288, -10.133], [4.173, 5.773, -9.999], [0.071, 5.901, -9.961], [7.981, 9.97, -8.02], [7.523, 0.664, -9.392], [6.071, 2.711, -8.172], [8.034, 4.244, -8.065], [4.089, 9.96, -8.052], [2.032, 2.833, -8.039], [4.081, 4.224, -8.028], [2.051, 8.544, -8.0], [6.04, 8.492, -8.03], [6.02, 7.095, -6.02], [6.02, 1.419, -6.02], [2.007, 7.095, -6.02], [2.007, 1.419, -6.02], [0.0, 0.0, -6.02], [0.0, 5.676, -6.02], [4.013, 0.0, -6.02], [4.013, 5.676, -6.02], [0.0, 9.932, -4.013], [0.0, 4.257, -4.013], [4.013, 9.932, -4.013], [4.013, 4.257, -4.013], [2.007, 2.838, -4.013], [2.007, 8.514, -4.013], [6.02, 2.838, -4.013], [6.02, 8.514, -4.013], [2.007, 1.419, -2.007], [2.007, 7.095, -2.007], [6.02, 1.419, -2.007], [6.02, 7.095, -2.007], [4.013, 5.676, -2.007], [4.013, 0.0, -2.007], [0.0, 5.676, -2.007], [0.0, 0.0, -2.007], [4.013, 4.257, 0.0], [4.013, 9.932, 0.0], [0.0, 4.257, 0.0], [0.0, 9.932, 0.0], [6.02, 8.514, 0.0], [6.02, 2.838, 0.0], [2.007, 8.514, 0.0], [2.007, 2.838, 0.0], [6.02, 7.095, 2.007], [6.02, 1.419, 2.007], [2.007, 7.095, 2.007], [2.007, 1.419, 2.007], [0.0, 0.0, 2.007], [0.0, 5.676, 2.007], [4.013, 0.0, 2.007], [4.013, 5.676, 2.007], [0.0, 9.932, 4.013], [0.0, 4.257, 4.013], [4.013, 9.932, 4.013], [4.013, 4.257, 4.013], [2.007, 2.838, 4.013], [2.007, 8.514, 4.013], [6.02, 2.838, 4.013], [6.02, 8.514, 4.013], [2.007, 1.419, 6.02], [2.007, 7.095, 6.02], [6.02, 1.419, 6.02], [6.02, 7.095, 6.02], [4.013, 5.676, 6.02], [4.013, 0.0, 6.02], [0.0, 5.676, 6.02], [0.0, 0.0, 6.02], [2.007, 2.881, 7.97], [6.012, 2.881, 7.969], [8.027, 9.901, 8.058], [8.023, 4.28, 8.021], [4.013, 9.924, 8.088], [6.016, 8.457, 8.088], [2.011, 8.457, 8.086], [4.01, 4.308, 8.056], [1.998, 1.633, 10.057], [6.028, 1.632, 10.056], [8.026, 0.106, 10.02], [4.012, 0.14, 10.046], [6.042, 7.165, 10.181], [1.983, 7.164, 10.181], [8.025, 5.431, 10.209], [4.012, 5.502, 10.244], [-0.0, 8.643, 11.6], [8.023, 2.791, 11.773], [4.011, 2.729, 11.796], [2.015, 5.614, 12.348], [6.002, 5.62, 12.35], [4.008, 11.28, 12.497], [-0.005, 0.048, 12.517], [1.984, 10.067, 13.334], [6.03, 10.07, 13.334], [6.015, 3.146, 13.619], [2.003, 3.146, 13.618], [-0.001, 6.915, 13.647], [4.005, 6.999, 13.647], [4.006, 1.33, 14.948], [8.024, 1.342, 14.968], [4.009, 4.671, 15.034], [8.02, 4.674, 15.057], [8.017, 9.085, 15.093], [4.008, 9.124, 15.076], [5.994, 6.842, 15.409], [2.022, 6.841, 15.41], [1.976, 10.848, 15.822], [6.034, 10.853, 15.826], [6.016, 3.05, 16.048], [2.0, 3.056, 16.046], [2.0, 5.123, 17.321], [6.015, 5.124, 17.319], [1.999, 8.742, 17.179], [6.015, 8.74, 17.18], [1.987, 1.213, 17.549], [6.029, 1.214, 17.564], [8.02, 6.932, 17.936], [4.005, 6.935, 17.917], [8.02, 10.617, 17.956], [4.01, 10.634, 17.897], [8.021, 3.181, 18.043], [4.009, 3.176, 18.02], [1.987, 5.001, 20.247], [6.026, 5.0, 20.242], [1.968, 8.742, 20.156], [6.033, 8.767, 20.174], [1.99, 1.28, 20.261], [6.024, 1.268, 20.292], [8.013, 6.84, 20.843], [4.004, 6.819, 20.768], [8.008, 10.701, 20.807], [4.006, 10.734, 20.686], [8.019, 3.179, 20.931], [4.016, 3.165, 20.869]]}, "structure_relaxed_in_r2scan": {"lattice_angstrom": [[8.027, 0.0, 0.0], [0.0, 11.351, 0.0], [-1.776, -2.401, 38.369]], "species": ["Ga", "Ga", "Ga", "Ga", "Ga", "Ga", "Sc", "Sc", "Sc", "Sc", "Sc", "Sc", "Ge", "Ge", "Ge", "Sc", "Sc", "Sc", "Ge", "Ge", "Ge", "Ge", "Sc", "Ge", "Sc", "Sc", "Ge", "Sc", "Ge", "Ge", "Ge", "Ge", "Ge", "Ge", "Ge", "Ge", "Ge", "Ge", "Ge", "Ge", "Ge", "Ge", "Ge", "Ge", "Ge", "Ge", "Ge", "Ge", "Ge", "Ge", "Ge", "Ge", "Ge", "Ge", "Ge", "Ge", "Ge", "Ge", "Ge", "Ge", "Ge", "Ge", "Ge", "Ge", "Ge", "Ge", "Ge", "Ge", "Ge", "Ge", "Ge", "Ge", "Ge", "Ge", "Ge", "Ge", "Ge", "Ge", "Ge", "Ge", "Ge", "Ge", "Ge", "Ge", "Ge", "Ge", "Ge", "Ge", "Ge", "Ge", "Ge", "Ge", "Ge", "Ge", "Ge", "Ge", "Ge", "Ge", "Ge", "Ge", "Ge", "Ge", "Ge", "Ge", "Ge", "Ge", "Ge", "Ge", "Ge", "Ge", "Ge", "Ge", "Ge", "Ge", "Ge", "Sc", "Sc", "Sc", "Sc", "Sc", "Ge", "Ge", "Ge", "Ge", "Ge", "Ge", "Ge", "Ge", "Sc", "Sc", "Sc", "Sc", "Sc", "Sc", "Ga", "Ga", "Ga", "Ga", "Ga", "Ga", "Ga", "Ga", "Ga", "Ga", "Ga", "Ga", "Sc", "Sc", "Sc", "Sc", "Sc", "Sc", "Sc", "Sc", "Sc", "Sc", "Sc", "Sc", "Ga", "Ga", "Ga", "Ga", "Ga", "Ga"], "cartesian_positions_angstrom": [[5.772, 11.183, -16.238], [1.74, 3.612, -15.904], [1.771, 11.166, -16.003], [5.79, 3.615, -15.909], [5.78, 7.446, -15.794], [1.773, 7.444, -15.732], [3.817, 1.735, -15.546], [3.829, 5.522, -15.282], [-0.258, 5.443, -15.195], [-0.319, 9.383, -15.21], [3.824, 9.448, -15.074], [-0.299, 1.666, -15.365], [5.578, 0.515, -13.874], [2.983, 3.447, -13.547], [1.607, 10.503, -13.484], [5.705, 3.365, -12.976], [1.624, 7.44, -12.928], [5.93, 7.221, -12.984], [3.732, 5.568, -12.489], [0.51, 3.099, -13.17], [-0.248, 5.28, -12.392], [5.28, 9.824, -12.442], [3.248, 1.003, -12.347], [7.758, 9.215, -12.198], [7.626, 0.657, -12.108], [1.939, 4.101, -10.943], [5.47, 1.836, -10.528], [1.659, 10.051, -10.424], [4.297, 10.973, -10.324], [1.773, 1.477, -10.076], [6.039, 7.333, -10.173], [2.156, 7.253, -10.141], [4.144, 5.768, -9.928], [0.015, 5.91, -9.939], [7.95, 9.987, -8.02], [7.597, 0.681, -9.379], [6.074, 2.675, -8.177], [8.028, 4.224, -8.072], [4.073, 9.968, -8.054], [2.044, 2.832, -8.032], [4.096, 4.188, -8.0], [2.026, 8.534, -8.011], [6.011, 8.495, -8.026], [6.02, 7.095, -6.02], [6.02, 1.419, -6.02], [2.007, 7.095, -6.02], [2.007, 1.419, -6.02], [0.0, 0.0, -6.02], [0.0, 5.676, -6.02], [4.013, 0.0, -6.02], [4.013, 5.676, -6.02], [0.0, 9.932, -4.013], [0.0, 4.257, -4.013], [4.013, 9.932, -4.013], [4.013, 4.257, -4.013], [2.007, 2.838, -4.013], [2.007, 8.514, -4.013], [6.02, 2.838, -4.013], [6.02, 8.514, -4.013], [2.007, 1.419, -2.007], [2.007, 7.095, -2.007], [6.02, 1.419, -2.007], [6.02, 7.095, -2.007], [4.013, 5.676, -2.007], [4.013, 0.0, -2.007], [0.0, 5.676, -2.007], [0.0, 0.0, -2.007], [4.013, 4.257, 0.0], [4.013, 9.932, 0.0], [0.0, 4.257, 0.0], [0.0, 9.932, 0.0], [6.02, 8.514, 0.0], [6.02, 2.838, 0.0], [2.007, 8.514, 0.0], [2.007, 2.838, 0.0], [6.02, 7.095, 2.007], [6.02, 1.419, 2.007], [2.007, 7.095, 2.007], [2.007, 1.419, 2.007], [0.0, 0.0, 2.007], [0.0, 5.676, 2.007], [4.013, 0.0, 2.007], [4.013, 5.676, 2.007], [0.0, 9.932, 4.013], [0.0, 4.257, 4.013], [4.013, 9.932, 4.013], [4.013, 4.257, 4.013], [2.007, 2.838, 4.013], [2.007, 8.514, 4.013], [6.02, 2.838, 4.013], [6.02, 8.514, 4.013], [2.007, 1.419, 6.02], [2.007, 7.095, 6.02], [6.02, 1.419, 6.02], [6.02, 7.095, 6.02], [4.013, 5.676, 6.02], [4.013, 0.0, 6.02], [0.0, 5.676, 6.02], [0.0, 0.0, 6.02], [2.007, 2.889, 7.959], [6.016, 2.89, 7.959], [8.026, 9.892, 8.056], [8.025, 4.29, 8.025], [4.013, 9.925, 8.078], [6.01, 8.457, 8.084], [2.016, 8.458, 8.084], [4.011, 4.314, 8.046], [2.009, 1.638, 10.034], [6.012, 1.638, 10.033], [8.023, 0.152, 10.009], [4.01, 0.128, 10.044], [6.034, 7.141, 10.171], [1.99, 7.141, 10.171], [8.025, 5.42, 10.219], [4.012, 5.499, 10.234], [-0.001, 8.6, 11.582], [8.021, 2.805, 11.75], [4.01, 2.717, 11.803], [2.031, 5.616, 12.393], [5.989, 5.618, 12.393], [4.008, 11.246, 12.505], [-0.006, 0.03, 12.514], [1.973, 10.042, 13.307], [6.043, 10.048, 13.314], [6.026, 3.154, 13.609], [1.992, 3.15, 13.606], [-0.003, 6.895, 13.632], [4.011, 6.972, 13.698], [4.008, 1.339, 14.956], [8.022, 1.342, 14.942], [4.009, 4.642, 15.087], [8.023, 4.667, 15.102], [8.019, 9.095, 15.058], [4.009, 9.146, 15.05], [5.998, 6.821, 15.408], [2.02, 6.819, 15.402], [1.977, 10.859, 15.805], [6.039, 10.863, 15.817], [6.02, 3.035, 16.066], [1.997, 3.036, 16.061], [1.996, 5.127, 17.341], [6.016, 5.129, 17.346], [1.996, 8.728, 17.153], [6.019, 8.727, 17.161], [1.979, 1.182, 17.558], [6.034, 1.185, 17.575], [8.022, 6.954, 17.966], [4.004, 6.946, 17.928], [8.02, 10.584, 17.969], [4.008, 10.611, 17.889], [8.021, 3.177, 18.063], [4.007, 3.167, 18.025], [1.993, 4.993, 20.218], [6.029, 4.99, 20.226], [1.969, 8.732, 20.15], [6.048, 8.76, 20.174], [2.003, 1.306, 20.24], [6.019, 1.29, 20.273], [8.015, 6.821, 20.84], [4.005, 6.804, 20.758], [8.014, 10.705, 20.784], [4.01, 10.731, 20.664], [8.032, 3.193, 20.94], [4.024, 3.175, 20.899]]}}, {"contact_face": "(010)", "contact_strains_percent": [3.8, -6.5], "area_angstrom2": 91.1, "formula": "Ga24Ge112Sc35", "electron_barrier_eV": 0.39, "hole_barrier_eV": 0.26, "interface_energy_J_per_m2": -0.31, "rough_electron_barriers_at_the_semiconductors_upper_and_lower_faces_from_the_field_in_its_middle_eV": [0.19, 0.59], "k_mesh": [4, 2, 1], "largest_force_eV_per_angstrom": 0.091, "relaxation_settled": true, "thickest_mixed_layer_angstrom": 3.1, "contact_atoms": 59, "contact_atoms_over_3.6_angstrom_from_the_semiconductors": 28, "structure_from_the_learned_potential": {"lattice_angstrom": [[8.027, 0.0, 0.0], [0.0, 11.351, 0.0], [2.933, 3.064, 40.499]], "species": ["Ga", "Ga", "Ga", "Ga", "Ga", "Ga", "Sc", "Sc", "Sc", "Sc", "Sc", "Sc", "Ge", "Ge", "Ge", "Ge", "Ge", "Ge", "Sc", "Ge", "Ge", "Sc", "Sc", "Sc", "Sc", "Ge", "Ge", "Ge", "Ge", "Ge", "Ge", "Ge", "Ge", "Ge", "Ge", "Ge", "Ge", "Ge", "Ge", "Ge", "Ge", "Ge", "Ge", "Ge", "Ge", "Ge", "Ge", "Ge", "Ge", "Ge", "Ge", "Ge", "Ge", "Ge", "Ge", "Ge", "Ge", "Ge", "Ge", "Ge", "Ge", "Ge", "Ge", "Ge", "Ge", "Ge", "Ge", "Ge", "Ge", "Ge", "Ge", "Ge", "Ge", "Ge", "Ge", "Ge", "Ge", "Ge", "Ge", "Ge", "Ge", "Ge", "Ge", "Ge", "Ge", "Ge", "Ge", "Ge", "Ge", "Ge", "Ge", "Ge", "Ge", "Ge", "Ge", "Ge", "Ge", "Ge", "Ge", "Ge", "Ge", "Ge", "Ge", "Ge", "Ge", "Ge", "Ge", "Ge", "Ge", "Ge", "Ge", "Ge", "Ge", "Ge", "Ge", "Ge", "Ge", "Ge", "Ge", "Ge", "Ge", "Sc", "Sc", "Ge", "Sc", "Ge", "Ge", "Ge", "Ge", "Sc", "Sc", "Sc", "Ge", "Ge", "Ge", "Sc", "Sc", "Sc", "Sc", "Sc", "Sc", "Ga", "Ga", "Ga", "Ga", "Ga", "Ga", "Ga", "Ga", "Ga", "Ga", "Ga", "Ga", "Sc", "Sc", "Sc", "Sc", "Sc", "Sc", "Sc", "Sc", "Sc", "Sc", "Sc", "Sc", "Ga", "Ga", "Ga", "Ga", "Ga", "Ga"], "cartesian_positions_angstrom": [[3.967, 5.744, -18.114], [7.924, 5.775, -18.049], [3.92, 1.819, -18.04], [7.972, 9.447, -17.953], [3.938, 9.482, -17.95], [8.028, 1.9, -17.73], [1.981, 3.927, -17.207], [5.865, 3.648, -16.978], [5.956, 11.363, -16.89], [1.937, 11.292, -16.834], [5.888, 7.62, -16.825], [1.995, 7.523, -16.818], [4.216, 5.502, -15.74], [3.467, 2.249, -15.666], [7.559, 5.41, -15.664], [8.014, 9.174, -15.538], [3.828, 9.453, -15.513], [1.919, 5.297, -14.709], [0.342, 2.784, -14.638], [5.698, 1.645, -14.499], [0.447, 11.32, -14.262], [5.949, 10.111, -13.964], [3.149, 0.469, -13.715], [3.77, 7.158, -13.689], [0.136, 7.068, -13.584], [5.94, 2.988, -12.306], [3.955, 4.549, -12.315], [2.079, 2.868, -12.292], [0.017, 4.439, -12.255], [0.094, 9.996, -12.075], [6.019, 8.238, -12.042], [2.018, 8.448, -12.024], [4.055, 9.891, -11.955], [5.999, 1.503, -10.214], [2.031, 1.508, -10.176], [8.03, 0.092, -10.073], [3.998, 5.615, -10.068], [0.016, 5.591, -10.039], [4.019, 0.029, -10.004], [2.0, 7.068, -9.989], [6.027, 7.015, -9.943], [6.016, 2.809, -8.082], [2.021, 2.809, -8.058], [8.028, 9.976, -8.062], [4.015, 4.241, -8.032], [1.996, 8.524, -8.015], [6.029, 8.535, -8.014], [0.009, 4.21, -8.017], [4.011, 9.944, -8.013], [6.02, 7.095, -6.02], [6.02, 1.419, -6.02], [2.007, 7.095, -6.02], [2.007, 1.419, -6.02], [0.0, 0.0, -6.02], [0.0, 5.676, -6.02], [4.013, 0.0, -6.02], [4.013, 5.676, -6.02], [0.0, 9.932, -4.013], [0.0, 4.257, -4.013], [4.013, 9.932, -4.013], [4.013, 4.257, -4.013], [2.007, 2.838, -4.013], [2.007, 8.514, -4.013], [6.02, 2.838, -4.013], [6.02, 8.514, -4.013], [2.007, 1.419, -2.007], [2.007, 7.095, -2.007], [6.02, 1.419, -2.007], [6.02, 7.095, -2.007], [4.013, 5.676, -2.007], [4.013, 0.0, -2.007], [0.0, 5.676, -2.007], [0.0, 0.0, -2.007], [4.013, 4.257, 0.0], [4.013, 9.932, 0.0], [0.0, 4.257, 0.0], [0.0, 9.932, 0.0], [6.02, 8.514, 0.0], [6.02, 2.838, 0.0], [2.007, 8.514, 0.0], [2.007, 2.838, 0.0], [6.02, 7.095, 2.007], [6.02, 1.419, 2.007], [2.007, 7.095, 2.007], [2.007, 1.419, 2.007], [0.0, 0.0, 2.007], [0.0, 5.676, 2.007], [4.013, 0.0, 2.007], [4.013, 5.676, 2.007], [0.0, 9.932, 4.013], [0.0, 4.257, 4.013], [4.013, 9.932, 4.013], [4.013, 4.257, 4.013], [2.007, 2.838, 4.013], [2.007, 8.514, 4.013], [6.02, 2.838, 4.013], [6.02, 8.514, 4.013], [2.007, 1.419, 6.02], [2.007, 7.095, 6.02], [6.02, 1.419, 6.02], [6.02, 7.095, 6.02], [4.013, 5.676, 6.02], [4.013, 0.0, 6.02], [0.0, 5.676, 6.02], [0.0, 0.0, 6.02], [7.99, 9.882, 7.991], [3.962, 9.957, 7.993], [4.054, 4.188, 8.029], [1.968, 8.506, 8.026], [0.052, 4.327, 8.093], [6.146, 2.813, 8.072], [5.944, 8.518, 8.035], [1.976, 2.784, 8.108], [4.089, 0.053, 9.945], [4.0, 5.701, 10.021], [2.023, 7.12, 10.069], [6.256, 1.294, 10.082], [0.09, 10.994, 10.171], [7.89, 5.73, 10.135], [5.969, 7.249, 10.152], [1.768, 1.519, 10.244], [4.152, 2.954, 10.637], [5.593, 9.631, 11.54], [2.87, 8.543, 11.999], [2.828, 11.34, 12.257], [0.488, 9.452, 12.332], [6.994, 4.76, 12.28], [2.936, 4.748, 12.344], [6.354, 2.352, 12.45], [0.928, 6.627, 12.796], [4.868, 6.631, 12.789], [1.053, 2.827, 12.893], [3.988, 2.619, 13.413], [4.918, 10.783, 13.834], [0.747, 0.011, 13.865], [6.895, 8.963, 14.856], [2.867, 8.888, 14.878], [6.728, 1.206, 15.123], [6.941, 4.949, 15.073], [2.87, 4.952, 15.128], [2.905, 1.064, 15.357], [0.862, 6.957, 15.669], [4.901, 6.925, 15.665], [0.871, 3.043, 15.84], [4.846, 3.096, 15.98], [0.857, 10.581, 16.148], [4.881, 10.571, 16.201], [2.861, 10.596, 17.614], [2.876, 6.901, 17.294], [2.832, 3.119, 17.519], [6.89, 10.645, 17.581], [6.888, 6.858, 17.3], [6.92, 3.133, 17.484], [0.844, 8.662, 18.138], [0.881, 5.05, 18.1], [0.864, 1.232, 18.226], [4.897, 8.644, 18.166], [4.85, 5.044, 18.075], [4.866, 1.236, 18.211], [2.834, 10.665, 20.363], [2.866, 6.836, 20.308], [2.887, 3.094, 20.42], [6.91, 10.681, 20.353], [6.884, 6.828, 20.283], [6.854, 3.079, 20.344], [0.866, 8.702, 20.954], [0.918, 4.967, 21.084], [0.859, 1.23, 21.092], [4.862, 8.768, 20.964], [4.832, 4.993, 21.016], [4.876, 1.17, 21.074]]}, "structure_relaxed_in_r2scan": {"lattice_angstrom": [[8.027, 0.0, 0.0], [0.0, 11.351, 0.0], [2.956, 3.057, 40.496]], "species": ["Ga", "Ga", "Ga", "Ga", "Ga", "Ga", "Sc", "Sc", "Sc", "Sc", "Sc", "Sc", "Ge", "Ge", "Ge", "Ge", "Ge", "Ge", "Sc", "Ge", "Ge", "Sc", "Sc", "Sc", "Sc", "Ge", "Ge", "Ge", "Ge", "Ge", "Ge", "Ge", "Ge", "Ge", "Ge", "Ge", "Ge", "Ge", "Ge", "Ge", "Ge", "Ge", "Ge", "Ge", "Ge", "Ge", "Ge", "Ge", "Ge", "Ge", "Ge", "Ge", "Ge", "Ge", "Ge", "Ge", "Ge", "Ge", "Ge", "Ge", "Ge", "Ge", "Ge", "Ge", "Ge", "Ge", "Ge", "Ge", "Ge", "Ge", "Ge", "Ge", "Ge", "Ge", "Ge", "Ge", "Ge", "Ge", "Ge", "Ge", "Ge", "Ge", "Ge", "Ge", "Ge", "Ge", "Ge", "Ge", "Ge", "Ge", "Ge", "Ge", "Ge", "Ge", "Ge", "Ge", "Ge", "Ge", "Ge", "Ge", "Ge", "Ge", "Ge", "Ge", "Ge", "Ge", "Ge", "Ge", "Ge", "Ge", "Ge", "Ge", "Ge", "Ge", "Ge", "Ge", "Ge", "Ge", "Ge", "Ge", "Ge", "Sc", "Sc", "Ge", "Sc", "Ge", "Ge", "Ge", "Ge", "Sc", "Sc", "Sc", "Ge", "Ge", "Ge", "Sc", "Sc", "Sc", "Sc", "Sc", "Sc", "Ga", "Ga", "Ga", "Ga", "Ga", "Ga", "Ga", "Ga", "Ga", "Ga", "Ga", "Ga", "Sc", "Sc", "Sc", "Sc", "Sc", "Sc", "Sc", "Sc", "Sc", "Sc", "Sc", "Sc", "Ga", "Ga", "Ga", "Ga", "Ga", "Ga"], "cartesian_positions_angstrom": [[3.944, 5.72, -18.13], [7.885, 5.754, -18.019], [3.894, 1.823, -18.041], [7.934, 9.489, -17.938], [3.916, 9.509, -17.959], [7.982, 1.912, -17.74], [1.948, 3.911, -17.203], [5.835, 3.654, -16.988], [5.902, 11.383, -16.918], [1.921, 11.326, -16.818], [5.857, 7.631, -16.856], [1.986, 7.558, -16.906], [4.187, 5.496, -15.745], [3.416, 2.221, -15.662], [7.45, 5.401, -15.606], [8.005, 9.172, -15.542], [3.802, 9.466, -15.512], [1.871, 5.348, -14.765], [0.283, 2.774, -14.611], [5.636, 1.664, -14.494], [0.43, 11.292, -14.242], [5.937, 10.148, -13.983], [3.123, 0.48, -13.691], [3.754, 7.183, -13.743], [0.132, 7.11, -13.61], [5.941, 2.998, -12.28], [3.977, 4.592, -12.319], [2.097, 2.893, -12.279], [0.045, 4.439, -12.242], [0.121, 9.982, -12.058], [6.031, 8.256, -12.039], [2.037, 8.418, -11.991], [4.074, 9.878, -11.955], [6.009, 1.494, -10.211], [2.04, 1.497, -10.173], [8.038, 0.084, -10.066], [4.02, 5.611, -10.055], [0.032, 5.605, -10.028], [4.032, 0.018, -9.996], [2.025, 7.059, -9.956], [6.044, 7.022, -9.934], [6.025, 2.806, -8.079], [2.033, 2.81, -8.056], [8.034, 9.975, -8.055], [4.03, 4.244, -8.021], [1.999, 8.527, -8.007], [6.041, 8.537, -8.011], [0.015, 4.21, -8.013], [4.018, 9.936, -8.009], [6.02, 7.095, -6.02], [6.02, 1.419, -6.02], [2.007, 7.095, -6.02], [2.007, 1.419, -6.02], [0.0, 0.0, -6.02], [0.0, 5.676, -6.02], [4.013, 0.0, -6.02], [4.013, 5.676, -6.02], [0.0, 9.932, -4.013], [0.0, 4.257, -4.013], [4.013, 9.932, -4.013], [4.013, 4.257, -4.013], [2.007, 2.838, -4.013], [2.007, 8.514, -4.013], [6.02, 2.838, -4.013], [6.02, 8.514, -4.013], [2.007, 1.419, -2.007], [2.007, 7.095, -2.007], [6.02, 1.419, -2.007], [6.02, 7.095, -2.007], [4.013, 5.676, -2.007], [4.013, 0.0, -2.007], [0.0, 5.676, -2.007], [0.0, 0.0, -2.007], [4.013, 4.257, 0.0], [4.013, 9.932, 0.0], [0.0, 4.257, 0.0], [0.0, 9.932, 0.0], [6.02, 8.514, 0.0], [6.02, 2.838, 0.0], [2.007, 8.514, 0.0], [2.007, 2.838, 0.0], [6.02, 7.095, 2.007], [6.02, 1.419, 2.007], [2.007, 7.095, 2.007], [2.007, 1.419, 2.007], [0.0, 0.0, 2.007], [0.0, 5.676, 2.007], [4.013, 0.0, 2.007], [4.013, 5.676, 2.007], [0.0, 9.932, 4.013], [0.0, 4.257, 4.013], [4.013, 9.932, 4.013], [4.013, 4.257, 4.013], [2.007, 2.838, 4.013], [2.007, 8.514, 4.013], [6.02, 2.838, 4.013], [6.02, 8.514, 4.013], [2.007, 1.419, 6.02], [2.007, 7.095, 6.02], [6.02, 1.419, 6.02], [6.02, 7.095, 6.02], [4.013, 5.676, 6.02], [4.013, 0.0, 6.02], [0.0, 5.676, 6.02], [0.0, 0.0, 6.02], [8.027, 9.934, 8.001], [3.982, 9.952, 7.982], [4.064, 4.211, 7.996], [1.977, 8.505, 8.024], [0.04, 4.327, 8.093], [6.132, 2.819, 8.066], [6.002, 8.566, 7.987], [1.987, 2.812, 8.079], [4.065, 0.064, 9.929], [4.115, 5.735, 9.918], [2.092, 7.09, 10.038], [6.214, 1.31, 10.086], [0.098, 11.011, 10.218], [7.91, 5.749, 10.134], [6.003, 7.291, 10.067], [1.882, 1.52, 10.215], [4.244, 3.175, 10.819], [5.558, 9.65, 11.478], [2.861, 8.505, 11.963], [2.805, 11.302, 12.267], [0.509, 9.357, 12.458], [6.967, 4.7, 12.255], [2.866, 4.646, 12.56], [6.341, 2.283, 12.508], [0.943, 6.55, 12.875], [4.796, 6.537, 12.713], [1.046, 2.76, 12.992], [3.986, 2.533, 13.506], [4.938, 10.739, 13.802], [0.767, -0.046, 13.909], [6.902, 8.894, 14.881], [2.849, 8.843, 14.908], [6.754, 1.18, 15.182], [6.902, 4.92, 15.087], [2.87, 4.937, 15.22], [2.878, 1.037, 15.415], [0.852, 6.928, 15.659], [4.89, 6.911, 15.622], [0.826, 3.022, 15.881], [4.846, 3.07, 16.02], [0.832, 10.538, 16.189], [4.881, 10.55, 16.189], [2.858, 10.538, 17.629], [2.864, 6.894, 17.331], [2.823, 3.078, 17.542], [6.869, 10.606, 17.611], [6.876, 6.848, 17.287], [6.896, 3.089, 17.528], [0.828, 8.618, 18.146], [0.863, 5.026, 18.11], [0.856, 1.192, 18.267], [4.89, 8.613, 18.154], [4.847, 5.042, 18.075], [4.847, 1.181, 18.241], [2.838, 10.682, 20.393], [2.844, 6.818, 20.31], [2.896, 3.082, 20.396], [6.885, 10.684, 20.36], [6.882, 6.816, 20.264], [6.819, 3.068, 20.324], [0.867, 8.722, 20.962], [0.902, 4.922, 21.07], [0.852, 1.236, 21.086], [4.846, 8.768, 20.974], [4.822, 4.981, 21.037], [4.864, 1.159, 21.096]]}}, {"contact_face": "(010)", "contact_strains_percent": [2.2, -5.1], "area_angstrom2": 91.1, "formula": "Ga24Ge102Sc40", "electron_barrier_eV": 0.3, "hole_barrier_eV": 0.35, "interface_energy_J_per_m2": -0.31, "rough_electron_barriers_at_the_semiconductors_upper_and_lower_faces_from_the_field_in_its_middle_eV": [0.21, 0.39], "depth_of_the_deepest_atom_whose_bonding_differs_from_the_bulks_angstrom": 4.0, "k_mesh": [6, 2, 1], "largest_force_eV_per_angstrom": 0.204, "relaxation_settled": true, "thickest_mixed_layer_angstrom": 2.6, "contact_atoms": 64, "contact_atoms_over_3.6_angstrom_from_the_semiconductors": 36, "structure_from_the_learned_potential": {"lattice_angstrom": [[0.0, 5.676, 0.0], [-16.053, 0.0, 0.0], [6.336, 2.575, 38.868]], "species": ["Ga", "Ga", "Ga", "Ga", "Ga", "Ga", "Sc", "Sc", "Sc", "Sc", "Sc", "Sc", "Sc", "Sc", "Sc", "Sc", "Sc", "Sc", "Ge", "Ge", "Ge", "Ge", "Ge", "Ge", "Ge", "Ge", "Ge", "Sc", "Sc", "Ge", "Ge", "Ge", "Ge", "Ge", "Ge", "Ge", "Ge", "Ge", "Ge", "Ge", "Ge", "Ge", "Ge", "Ge", "Ge", "Ge", "Ge", "Ge", "Ge", "Ge", "Ge", "Ge", "Ge", "Ge", "Ge", "Ge", "Ge", "Ge", "Ge", "Ge", "Ge", "Ge", "Ge", "Ge", "Ge", "Ge", "Ge", "Ge", "Ge", "Ge", "Ge", "Ge", "Ge", "Ge", "Ge", "Ge", "Ge", "Ge", "Ge", "Ge", "Ge", "Ge", "Ge", "Ge", "Ge", "Ge", "Ge", "Ge", "Ge", "Ge", "Ge", "Ge", "Ge", "Ge", "Ge", "Ge", "Ge", "Ge", "Ge", "Ge", "Ge", "Ge", "Ge", "Ge", "Ge", "Ge", "Ge", "Ge", "Ge", "Ge", "Ge", "Ge", "Ge", "Ge", "Sc", "Sc", "Ge", "Ge", "Ge", "Ge", "Ge", "Ge", "Ge", "Ge", "Sc", "Sc", "Sc", "Sc", "Sc", "Sc", "Sc", "Sc", "Sc", "Sc", "Sc", "Sc", "Ga", "Ga", "Ga", "Ga", "Ga", "Ga", "Ga", "Ga", "Ga", "Ga", "Ga", "Ga", "Sc", "Sc", "Sc", "Sc", "Sc", "Sc", "Sc", "Sc", "Sc", "Sc", "Sc", "Sc", "Ga", "Ga", "Ga", "Ga", "Ga", "Ga"], "cartesian_positions_angstrom": [[-2.332, 2.196, -16.321], [-5.021, 5.076, -16.275], [-15.687, 4.991, -16.288], [-13.006, 2.102, -16.221], [-7.694, 2.209, -16.154], [-10.337, 4.972, -16.136], [-2.323, 5.042, -15.728], [-15.698, 2.158, -15.693], [-4.996, 2.236, -15.659], [-13.025, 4.944, -15.593], [-10.356, 2.119, -15.474], [-7.675, 5.05, -15.498], [-4.995, 5.145, -13.404], [-2.367, 2.119, -13.436], [-15.679, 5.035, -13.396], [-13.073, 2.034, -13.279], [-7.73, 2.119, -13.104], [-10.315, 5.041, -13.042], [-2.294, 4.994, -13.019], [-15.793, 2.174, -12.997], [-5.06, 2.271, -12.945], [-10.402, 2.231, -12.727], [-12.994, 4.914, -12.83], [-7.615, 4.914, -12.698], [-3.622, 3.554, -11.382], [-14.438, 3.486, -11.325], [-1.785, 0.729, -10.968], [-1.073, 3.366, -10.673], [-6.143, 3.994, -10.495], [-6.08, 1.298, -10.432], [-10.097, 1.578, -10.353], [-11.954, 5.591, -10.39], [-8.249, 5.651, -10.289], [-15.627, 5.568, -10.047], [-13.809, 1.528, -9.948], [-3.944, 5.639, -9.917], [-2.035, 2.658, -8.186], [-10.062, 2.813, -8.116], [-11.997, 4.351, -8.126], [-8.075, 4.259, -8.09], [-6.062, 2.723, -8.076], [-0.003, 4.2, -7.963], [-13.962, 2.891, -7.923], [-4.008, 4.173, -7.926], [-14.047, 1.419, -6.02], [-10.033, 1.419, -6.02], [-6.02, 1.419, -6.02], [-2.007, 1.419, -6.02], [-12.04, 0.0, -6.02], [-8.027, 0.0, -6.02], [-4.013, 0.0, -6.02], [0.0, 0.0, -6.02], [-12.04, 4.257, -4.013], [-8.027, 4.257, -4.013], [-4.013, 4.257, -4.013], [0.0, 4.257, -4.013], [-10.033, 2.838, -4.013], [-6.02, 2.838, -4.013], [-2.007, 2.838, -4.013], [-14.047, 2.838, -4.013], [-10.033, 1.419, -2.007], [-6.02, 1.419, -2.007], [-2.007, 1.419, -2.007], [-14.047, 1.419, -2.007], [-8.027, 0.0, -2.007], [-4.013, 0.0, -2.007], [0.0, 0.0, -2.007], [-12.04, 0.0, -2.007], [-8.027, 4.257, 0.0], [-4.013, 4.257, 0.0], [0.0, 4.257, 0.0], [-12.04, 4.257, 0.0], [-6.02, 2.838, 0.0], [-2.007, 2.838, 0.0], [-14.047, 2.838, 0.0], [-10.033, 2.838, 0.0], [-6.02, 1.419, 2.007], [-2.007, 1.419, 2.007], [-14.047, 1.419, 2.007], [-10.033, 1.419, 2.007], [-4.013, 0.0, 2.007], [0.0, 0.0, 2.007], [-12.04, 0.0, 2.007], [-8.027, 0.0, 2.007], [-4.013, 4.257, 4.013], [0.0, 4.257, 4.013], [-12.04, 4.257, 4.013], [-8.027, 4.257, 4.013], [-2.007, 2.838, 4.013], [-14.047, 2.838, 4.013], [-10.033, 2.838, 4.013], [-6.02, 2.838, 4.013], [-2.007, 1.419, 6.02], [-14.047, 1.419, 6.02], [-10.033, 1.419, 6.02], [-6.02, 1.419, 6.02], [0.0, 0.0, 6.02], [-12.04, 0.0, 6.02], [-8.027, 0.0, 6.02], [-4.013, 0.0, 6.02], [-4.012, 4.197, 7.947], [-7.984, 4.303, 8.012], [-0.043, 4.302, 8.009], [-12.039, 4.238, 8.06], [-5.968, 2.749, 8.08], [-2.06, 2.744, 8.087], [-14.051, 2.812, 8.088], [-10.028, 2.809, 8.089], [-4.022, 5.193, 10.124], [-12.042, 5.46, 10.226], [-10.125, 1.323, 10.192], [-13.954, 1.333, 10.193], [-7.951, 5.682, 10.262], [-0.066, 5.682, 10.259], [-0.189, 2.916, 10.298], [-7.849, 2.914, 10.301], [-5.65, 1.342, 10.305], [-2.377, 1.324, 10.326], [-6.697, 4.592, 12.441], [-1.322, 4.606, 12.444], [-4.011, 1.899, 12.556], [-14.734, 2.061, 12.486], [-9.348, 2.05, 12.489], [-12.039, 4.612, 12.495], [-4.008, 4.721, 12.838], [-12.042, 1.805, 12.84], [-14.731, 4.85, 12.866], [-9.343, 4.838, 12.867], [-6.645, 1.82, 12.962], [-1.38, 1.837, 12.969], [-6.692, 4.718, 15.197], [-1.334, 4.755, 15.199], [-4.008, 1.914, 15.228], [-9.362, 1.898, 15.223], [-14.71, 1.934, 15.221], [-12.04, 4.758, 15.204], [-4.011, 4.747, 15.876], [-12.04, 1.911, 15.807], [-14.718, 4.769, 15.836], [-9.359, 4.744, 15.829], [-6.687, 1.885, 15.881], [-1.333, 1.912, 15.89], [-16.058, 3.363, 17.474], [-13.384, 0.518, 17.446], [-5.342, 3.307, 17.489], [-2.678, 0.492, 17.496], [-10.7, 3.322, 17.435], [-8.023, 0.456, 17.475], [-16.056, 0.517, 18.126], [-13.375, 3.356, 18.074], [-5.35, 0.465, 18.14], [-2.673, 3.333, 18.15], [-10.707, 0.487, 18.077], [-8.024, 3.303, 18.102], [-16.082, 3.37, 20.376], [-13.396, 0.53, 20.336], [-5.328, 3.283, 20.403], [-2.683, 0.487, 20.419], [-10.695, 3.328, 20.328], [-8.001, 0.451, 20.366], [-16.08, 0.52, 21.034], [-13.394, 3.364, 20.941], [-5.33, 0.452, 21.072], [-2.678, 3.323, 21.106], [-10.695, 0.494, 20.941], [-8.004, 3.293, 20.98]]}, "structure_relaxed_in_r2scan": {"lattice_angstrom": [[0.0, 5.676, 0.0], [-16.053, 0.0, 0.0], [6.336, 2.61, 38.784]], "species": ["Ga", "Ga", "Ga", "Ga", "Ga", "Ga", "Sc", "Sc", "Sc", "Sc", "Sc", "Sc", "Sc", "Sc", "Sc", "Sc", "Sc", "Sc", "Ge", "Ge", "Ge", "Ge", "Ge", "Ge", "Ge", "Ge", "Ge", "Sc", "Sc", "Ge", "Ge", "Ge", "Ge", "Ge", "Ge", "Ge", "Ge", "Ge", "Ge", "Ge", "Ge", "Ge", "Ge", "Ge", "Ge", "Ge", "Ge", "Ge", "Ge", "Ge", "Ge", "Ge", "Ge", "Ge", "Ge", "Ge", "Ge", "Ge", "Ge", "Ge", "Ge", "Ge", "Ge", "Ge", "Ge", "Ge", "Ge", "Ge", "Ge", "Ge", "Ge", "Ge", "Ge", "Ge", "Ge", "Ge", "Ge", "Ge", "Ge", "Ge", "Ge", "Ge", "Ge", "Ge", "Ge", "Ge", "Ge", "Ge", "Ge", "Ge", "Ge", "Ge", "Ge", "Ge", "Ge", "Ge", "Ge", "Ge", "Ge", "Ge", "Ge", "Ge", "Ge", "Ge", "Ge", "Ge", "Ge", "Ge", "Ge", "Ge", "Ge", "Ge", "Ge", "Ge", "Sc", "Sc", "Ge", "Ge", "Ge", "Ge", "Ge", "Ge", "Ge", "Ge", "Sc", "Sc", "Sc", "Sc", "Sc", "Sc", "Sc", "Sc", "Sc", "Sc", "Sc", "Sc", "Ga", "Ga", "Ga", "Ga", "Ga", "Ga", "Ga", "Ga", "Ga", "Ga", "Ga", "Ga", "Sc", "Sc", "Sc", "Sc", "Sc", "Sc", "Sc", "Sc", "Sc", "Sc", "Sc", "Sc", "Ga", "Ga", "Ga", "Ga", "Ga", "Ga"], "cartesian_positions_angstrom": [[-2.299, 2.162, -16.29], [-5.008, 5.086, -16.226], [-15.694, 4.946, -16.266], [-12.979, 2.017, -16.192], [-7.682, 2.19, -16.086], [-10.322, 4.918, -16.071], [-2.318, 5.001, -15.684], [-15.675, 2.118, -15.67], [-4.97, 2.256, -15.651], [-13.026, 4.849, -15.606], [-10.332, 2.061, -15.386], [-7.673, 5.042, -15.443], [-4.958, 5.125, -13.364], [-2.307, 2.116, -13.437], [-15.667, 4.895, -13.35], [-13.026, 1.886, -13.307], [-7.634, 2.119, -13.028], [-10.316, 4.934, -12.855], [-2.269, 4.964, -12.944], [-15.727, 2.03, -12.966], [-4.978, 2.321, -13.002], [-10.34, 2.137, -12.647], [-12.996, 4.713, -12.953], [-7.594, 4.91, -12.647], [-3.603, 3.509, -11.25], [-14.36, 3.366, -11.317], [-1.91, 0.82, -10.93], [-0.978, 3.363, -10.661], [-6.131, 4.032, -10.45], [-6.078, 1.398, -10.302], [-10.167, 1.527, -10.234], [-11.917, 5.441, -10.327], [-8.2, 5.727, -10.207], [-15.741, 5.657, -10.153], [-13.775, 1.424, -9.926], [-4.006, 5.735, -9.898], [-2.043, 2.677, -8.18], [-10.06, 2.835, -8.076], [-12.022, 4.308, -8.07], [-8.088, 4.28, -8.063], [-6.07, 2.79, -8.012], [-0.008, 4.239, -8.011], [-13.996, 2.862, -7.948], [-4.006, 4.208, -7.947], [-14.047, 1.419, -6.02], [-10.033, 1.419, -6.02], [-6.02, 1.419, -6.02], [-2.007, 1.419, -6.02], [-12.04, 0.0, -6.02], [-8.027, 0.0, -6.02], [-4.013, 0.0, -6.02], [0.0, 0.0, -6.02], [-12.04, 4.257, -4.013], [-8.027, 4.257, -4.013], [-4.013, 4.257, -4.013], [0.0, 4.257, -4.013], [-10.033, 2.838, -4.013], [-6.02, 2.838, -4.013], [-2.007, 2.838, -4.013], [-14.047, 2.838, -4.013], [-10.033, 1.419, -2.007], [-6.02, 1.419, -2.007], [-2.007, 1.419, -2.007], [-14.047, 1.419, -2.007], [-8.027, 0.0, -2.007], [-4.013, 0.0, -2.007], [0.0, 0.0, -2.007], [-12.04, 0.0, -2.007], [-8.027, 4.257, 0.0], [-4.013, 4.257, 0.0], [0.0, 4.257, 0.0], [-12.04, 4.257, 0.0], [-6.02, 2.838, 0.0], [-2.007, 2.838, 0.0], [-14.047, 2.838, 0.0], [-10.033, 2.838, 0.0], [-6.02, 1.419, 2.007], [-2.007, 1.419, 2.007], [-14.047, 1.419, 2.007], [-10.033, 1.419, 2.007], [-4.013, 0.0, 2.007], [0.0, 0.0, 2.007], [-12.04, 0.0, 2.007], [-8.027, 0.0, 2.007], [-4.013, 4.257, 4.013], [0.0, 4.257, 4.013], [-12.04, 4.257, 4.013], [-8.027, 4.257, 4.013], [-2.007, 2.838, 4.013], [-14.047, 2.838, 4.013], [-10.033, 2.838, 4.013], [-6.02, 2.838, 4.013], [-2.007, 1.419, 6.02], [-14.047, 1.419, 6.02], [-10.033, 1.419, 6.02], [-6.02, 1.419, 6.02], [0.0, 0.0, 6.02], [-12.04, 0.0, 6.02], [-8.027, 0.0, 6.02], [-4.013, 0.0, 6.02], [-4.018, 4.203, 7.967], [-8.021, 4.298, 7.998], [-0.049, 4.294, 7.998], [-12.06, 4.274, 8.042], [-5.999, 2.758, 8.053], [-2.052, 2.748, 8.065], [-14.053, 2.836, 8.074], [-10.054, 2.871, 8.04], [-4.026, 5.281, 10.134], [-12.032, 5.524, 10.19], [-10.136, 1.448, 10.088], [-13.997, 1.326, 10.13], [-8.132, 5.742, 10.142], [-0.045, 5.68, 10.191], [-0.215, 2.993, 10.351], [-7.651, 3.146, 10.454], [-5.831, 1.262, 10.177], [-2.303, 1.35, 10.266], [-6.64, 4.378, 12.712], [-1.326, 4.532, 12.505], [-3.98, 1.726, 12.637], [-14.715, 2.015, 12.439], [-9.298, 1.987, 12.391], [-12.007, 4.637, 12.452], [-4.008, 4.56, 12.85], [-12.006, 1.842, 12.738], [-14.731, 4.804, 12.837], [-9.285, 4.798, 12.821], [-6.59, 1.647, 12.959], [-1.374, 1.797, 12.961], [-6.646, 4.763, 15.284], [-1.326, 4.793, 15.192], [-3.996, 1.859, 15.267], [-9.329, 1.929, 15.16], [-14.701, 1.929, 15.181], [-12.02, 4.792, 15.139], [-3.965, 4.696, 15.908], [-12.018, 1.94, 15.731], [-14.695, 4.767, 15.78], [-9.347, 4.769, 15.78], [-6.683, 1.889, 15.885], [-1.316, 1.922, 15.878], [-16.031, 3.367, 17.441], [-13.36, 0.523, 17.385], [-5.32, 3.286, 17.498], [-2.634, 0.456, 17.505], [-10.691, 3.34, 17.375], [-8.017, 0.464, 17.47], [-16.015, 0.536, 18.121], [-13.363, 3.362, 18.036], [-5.321, 0.445, 18.146], [-2.644, 3.299, 18.162], [-10.692, 0.516, 18.025], [-8.014, 3.309, 18.069], [-16.061, 3.434, 20.322], [-13.384, 0.554, 20.285], [-5.313, 3.218, 20.35], [-2.658, 0.486, 20.371], [-10.691, 3.331, 20.266], [-7.986, 0.409, 20.331], [-16.07, 0.572, 20.999], [-13.383, 3.379, 20.89], [-5.298, 0.402, 21.038], [-2.663, 3.319, 21.088], [-10.688, 0.493, 20.88], [-7.995, 3.258, 20.927]]}}], "notes_on_the_results": {"notes": ["at electron barriers under 0.28 eV the Fermi level is inside r²SCAN's own conduction band, whose electrons may hold the barrier up", "in all of its cells the two crystals have mixed, so the interface isn't abrupt: the barrier there is that of the mixed layer found, and not of the contact's own crystal and face, and the interface energy includes the heat of that reaction, as far as this thin cell and short search let it go", "the search could add or remove atoms at the chemical potentials given, as if from a reservoir, and the interface energy includes what that gained; had the two crystals been their only source, with pure elements left over, the same cells would give 0.48 J/m², or less if those elements reacted in turn"]}, "run_times": ["structure search with the learned potential PET-MAD, 6 runs (84 to 177 atoms): 383 to 891 s each on 16 vCPUs (AMD EPYC, Intel Xeon).", "r²SCAN relaxation in our DFT code, 4 runs (84 to 171 atoms): 54 to 675 s each on 16 vCPUs (AMD EPYC, Intel Xeon).", "r²SCAN single point in our DFT code (84 atoms): 151 s on 16 vCPUs (AMD EPYC).", "r²SCAN single point in our DFT code, 3 runs (164 to 171 atoms): 200 to 269 s each on 60 vCPUs (Intel Xeon)."]}